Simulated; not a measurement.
{"material": "A free film of polar orthorhombic (Pca2₁) HfO2 with (110) faces, 8 layers of cations thick, at its crystal's own lattice, with 3 × (O replaced by 2 F) on each face of the cell", "series": ["A free film of polar orthorhombic (Pca2₁) HfO2 with (110) faces, 8 layers of cations thick, at its crystal's own lattice, with both faces ended alike. What changes is the ending.", "A free film of HfO2 with faces that come from the fluorite cube's {110}, 8 layers of cations thick, at its crystal's own lattice, with 3 × (O replaced by 2 F) on each face of the cell. What changes is the phase and its face.", "A free film of polar orthorhombic (Pca2₁) HfO2 with (110) faces, 8 layers of cations thick, at its crystal's own lattice, with n × (O replaced by 2 F) on each face of the cell. What changes is the number n.", "A free film of a compound in the phase polar orthorhombic (Pca2₁) with (110) faces, 8 layers of cations thick, at its crystal's own lattice, with 3 × (O replaced by 2 F) on each face of the cell. What changes is the compound."], "method": "Plane-wave PAW DFT in VASP 6.6.1, with static nuclei and a 600 eV cutoff, on a neutral periodic film of Hf16O26F12 with 14 Å of vacuum and a dipole correction. It was cut from the crystal's r²SCAN+rVV10 structure (indexed on a cell of 5.225, 5.015 and 5.038 Å at 90.0°, 90.0° and 90.0°), with a face of 5.038 × 7.242 Å at 90.0°. Energies are on a 2×1 k-mesh that is shifted off Γ. Levels are on a 2×2 one with Γ, which can miss a band's edge, and so are HSE06's energies, as differences from r²SCAN+rVV10's. One-shot HSE06 is HSE06's energy and levels on r²SCAN+rVV10's orbitals, without self-consistency. There is no vibrational energy, substrate or electrode. The learned potential PET-MAD, with an electrostatic term of ours, relaxed 1218 arrangements of a face on 3 cuts of the crystal, with the inside held, and then 57 whole films. It also relaxed 8 starts made from the forms that like films take at another thickness or strain, in a smaller cell or in a like compound. With steps from PET-MAD, r²SCAN+rVV10 relaxed 5 structures, and this is the lowest that keeps the phase. The others ended +0.09, +0.32, +0.46 and +0.83 eV from it. No larger cell was searched, and no other phase unless this film or a like one fell into it. Every atom was free, with no symmetry. The other functionals' values are single points on that structure and on its crystal's. By our own marks, a film keeps its phase if at most a twentieth of its middle layers' bonds break, as few are new, and as vectors they lie within 0.35 Å of the crystal's on average. A bond that moves by over 1.2 Å counts as broken.", "known_errors": ["We have no measured energy for this sort of ending.", "The crystals' ionisation energies in HSE06, one-shot or self-consistent, against 9 from photoemission on oxides and GaN: 7% off on average (our mark is 10%), and 3 are too large in size; the changes between them are 71% off (mark 50%), and 24 of 27 go the right way. This missed our marks.", "A search with twice the effort, from another seed, found a lower form, by over 0.02 J/m², in 3 of 34 films with an ending or moved ions that keep their phase. The largest gain was 0.09 J/m², or 8% of their mean surface energy.", "The records give the forms so found, but a film with no such start may have missed as much.", "In PBEsol, Quantum ESPRESSO's energies for each area differ from VASP's by 1.1% on average, in 82 of our bare films.", "On average over the 348 of our bare HfO2 films that had both, one-shot HSE06 differs from self-consistent HSE06 by 0.3% in the energy for each area, +0.05 eV (+0.6%) in the ionisation energy and +0.13 eV (+2.5%) in the gap.", "Another code, our DFT code, with its own PAW files, puts the polar, antipolar and tetragonal crystals' r²SCAN+rVV10 energies over the monoclinic's within 2.1 meV per cation of VASP's, and within 3.5%."], "thickness_at_the_crystal's_density_nm": 1.45, "r²SCAN+rVV10_phase": "Of the 73 bonds that its middle has as cut, it has broken 0, and it has made 0 new. As vectors they lie 0.07 Å from the crystal's. The coordination there is 6.7. So it keeps its phase.", "energies": {"about": "The film's energy over that of its crystal and the gases, for the area of its two faces, so it's their mean. The cell takes up 12 HF and gives off 6 H2O, as free molecules at 0 K.", "surface_energy_J_per_m2": {"r²SCAN+rVV10": -0.977, "r²SCAN": -1.158, "PBEsol": -0.948, "LDA": -1.065, "one-shot HSE06": -1.026}, "the_compound's_usual_phase": "monoclinic (P2₁/c)", "the_film's_energy_over_that_phase's_crystal_and_the_gases_meV_per_cation": {"r²SCAN+rVV10": -233.5, "r²SCAN": -267.9, "PBEsol": -210.0, "LDA": -254.7, "one-shot HSE06": -220.2}, "its_own_crystal's_part_of_that_meV_per_cation": {"r²SCAN+rVV10": 44.8, "r²SCAN": 61.7, "PBEsol": 60.0, "LDA": 48.6, "one-shot HSE06": 71.9}, "coverage": "8.22 × (O replaced by 2 F) per nm²", "energy_of_the_change_from_the_bare_film_eV": {"for": "each (O replaced by 2 F)", "r²SCAN+rVV10": -2.316, "r²SCAN": -2.262, "PBEsol": -1.997, "LDA": -2.23, "one-shot HSE06": -2.048, "methods_agree_on_the_sign": "yes"}}, "r²SCAN+rVV10_stress": {"about": "The film's stress beyond its crystal's, as the mean of its two faces. It's positive where a face would shrink, and x is along the cell's first axis.", "surface_stress_N_per_m": {"xx": -0.47, "yy": -0.73, "xy": -0.32}}, "r²SCAN+rVV10_polarisation": {"cations'_mean_shift_against_the_anions_along_x_y_and_the_normal_A": {"in_the_crystal": [-0.287, 0.0, 0.0], "in_the_film's_middle": [-0.274, 0.002, -0.006]}, "about_that_shift": "The film's is the crystal's, plus the mean change in each middle cation's offset from the centre of the 8 anions that are its nearest in the unstrained crystal.", "that_shift_in_the_middle_along_the_crystal's_as_percent_of_it": 95}, "levels_eV": {"the_top's_vacuum_over_the_bottom's": {"r²SCAN+rVV10": 0.07, "r²SCAN": 0.07, "PBEsol": 0.06, "LDA": 0.06}, "about_the_edges": "Against the vacuum beside each face. The film's own edges are its last filled and first empty levels, wherever in the film they lie. The crystal's edges are those of the bulk, placed by the mean potential at the middle layers' cations, so they leave out surface states and confinement.", "the_film's_own_edges": {"r²SCAN+rVV10": {"top": {"ionisation_energy": 9.44, "electron_affinity": 4.39}, "bottom": {"ionisation_energy": 9.37, "electron_affinity": 4.32}, "gap": 5.05}, "one-shot HSE06": {"top": {"ionisation_energy": 10.19, "electron_affinity": 3.88}, "bottom": {"ionisation_energy": 10.13, "electron_affinity": 3.82}, "gap": 6.31}}, "the_crystal's_edges": {"r²SCAN+rVV10": {"top": {"ionisation_energy": 9.38, "electron_affinity": 4.37}, "bottom": {"ionisation_energy": 9.32, "electron_affinity": 4.31}, "gap": 5.01}, "one-shot HSE06": {"top": {"ionisation_energy": 10.14, "electron_affinity": 3.86}, "bottom": {"ionisation_energy": 10.07, "electron_affinity": 3.8}, "gap": 6.27}}, "change_in_the_crystal's_ionisation_energy_from_the_bare_film_as_the_faces'_mean": {"r²SCAN+rVV10": 3.11, "one-shot HSE06": 3.11, "methods_agree_on_the_sign": "yes"}}, "r²SCAN+rVV10_structure": {"about": "Coordinations are Hoppe's effective ones, with their weighted bond lengths. An anion's charge is Bader's, with its hydrogens'. A face's anions are those down to 1.2 Å under its outer layer of cations.", "space_group_within_0.05_A": "P1", "its_cut_leaves_two_like_faces": false, "the_crystal": {"coordination": 6.8, "bond_A": 2.131, "bader_charge_e": 2.66, "anions": ["4 O on 3 cations at 2.10 Å, -1.32 e", "4 O on 4 cations at 2.17 Å, -1.34 e"]}, "layers_of_cations_from_the_top": {"coordination": [6.6, 7.0, 6.7, 6.8, 6.8, 6.6, 6.8, 6.3], "bond_A": [2.087, 2.128, 2.127, 2.126, 2.13, 2.124, 2.108, 2.067], "bader_charge_e": [2.75, 2.7, 2.67, 2.66, 2.66, 2.65, 2.69, 2.75]}, "each_face's_anions_and_any_foreign_ones_inside": {"top": ["1 F on 1 cation at 1.88 Å, -0.65 e", "5 F on 2 cations at 2.13 Å, -0.74 e", "2 O on 4 cations at 2.15 Å, -1.31 e"], "bottom": ["1 F on 1 cation at 1.88 Å, -0.65 e", "5 F on 2 cations at 2.10 Å, -0.73 e", "1 O on 2 cations at 1.96 Å, -1.23 e", "2 O on 4 cations at 2.18 Å, -1.33 e"]}, "cell_A": [[5.038, 0.0, 0.0], [0.0, 7.242, 0.0], [0.0, 0.0, 31.9]], "fractional_positions": {"F": "0.3402 0.5212 0.7805; 0.9142 0.3567 0.7303; 0.9610 0.7399 0.7232; 0.4602 0.7811 0.7185; 0.4388 0.2674 0.7159; 0.0697 0.1179 0.6750; 0.6307 0.4390 0.3065; 0.0955 0.2276 0.2925; 0.4775 0.7391 0.2746; 0.6147 0.1127 0.2694; 0.9661 0.7724 0.2657; 0.2053 0.0348 0.2195", "Hf": "0.2407 0.5287 0.7238; 0.7319 0.2813 0.6693; 0.7397 0.7615 0.6677; 0.2474 0.5347 0.6156; 0.2486 0.0496 0.6149; 0.7452 0.2437 0.5556; 0.7389 0.7618 0.5496; 0.2406 0.0189 0.5049; 0.2393 0.5338 0.5001; 0.7400 0.7211 0.4404; 0.7418 0.2397 0.4374; 0.2385 0.4978 0.3898; 0.2443 0.0093 0.3879; 0.7454 0.1904 0.3298; 0.7591 0.7097 0.3230; 0.2464 0.9696 0.2761", "O": "0.4986 0.5287 0.6727; 0.9926 0.5066 0.6645; 0.5923 0.0167 0.6537; 0.0978 0.8087 0.6345; 0.4990 0.3041 0.6117; 0.5953 0.6989 0.6072; 0.9980 0.2755 0.6068; 0.4914 0.0111 0.5627; 0.0916 0.6120 0.5603; 0.9927 0.9884 0.5580; 0.5921 0.4909 0.5361; 0.1004 0.2866 0.5204; 0.4882 0.7857 0.4962; 0.6053 0.1620 0.4943; 0.9879 0.7690 0.4923; 0.4932 0.4860 0.4489; 0.1077 0.0967 0.4478; 0.9903 0.4703 0.4444; 0.6080 0.9718 0.4205; 0.1050 0.7656 0.4086; 0.4974 0.2674 0.3818; 0.9961 0.2431 0.3793; 0.5967 0.6450 0.3791; 0.0833 0.5706 0.3364; 0.4866 0.9705 0.3348; 0.9871 0.9490 0.3331"}}, "notes_on_the_results": {"doubts": ["It lies on another cut of the crystal than the one that breaks the fewest bonds, on which it ended higher or left its phase. Its cut leaves part of a rumpled layer on each face, so each of its layers here joins parts of two. Like films may lie on either cut, and a difference between them can be mainly due to that.", "The bare film that its change counts from lies on another cut of the crystal, so that change includes rearranging the film from one cut to the other."]}, "run_times": ["a crystal's r²SCAN+rVV10 relaxation in VASP, with steps from PET-MAD (12 atoms): 430 s on 8 vCPUs (AMD EPYC).", "a search of the faces with the learned potential PET-MAD, 8 runs (48 to 54 atoms): 126 to 309 s each on 16 vCPUs (AMD EPYC, Intel Xeon).", "a film's r²SCAN+rVV10 relaxation in VASP, with steps from PET-MAD, 6 runs (48 to 54 atoms): 416 to 880 s each on 16 vCPUs (AMD EPYC, Intel Xeon).", "relaxations with the learned potential PET-MAD, 8 runs (48 to 54 atoms): 24 to 71 s each on 8 vCPUs (AMD EPYC, Intel Xeon).", "a film's single points in VASP, in r²SCAN+rVV10, r²SCAN, PBEsol and the LDA, with Bader's charges by critic2, 2 runs (48 to 54 atoms): 598 to 731 s each on 16 vCPUs (AMD EPYC, Intel Xeon).", "a film's one-shot HSE06 single point in VASP, after one in r²SCAN+rVV10, 2 runs (48 to 54 atoms): 619 to 1,153 s each on 16 vCPUs (AMD EPYC).", "a crystal's single points in VASP, in r²SCAN+rVV10, r²SCAN, PBEsol and the LDA, with Bader's charges by critic2, 2 runs (12 atoms): 138 to 257 s each on 8 vCPUs (AMD EPYC, Intel Xeon).", "a crystal's one-shot HSE06 single point in VASP, after one in r²SCAN+rVV10, 3 runs (12 atoms): 124 to 135 s each on 8 vCPUs (AMD EPYC, Intel Xeon).", "a crystal's r²SCAN+rVV10 relaxation in VASP, with steps from PET-MAD (12 atoms): 473 s on 16 vCPUs (AMD EPYC).", "a crystal's single points in VASP, in r²SCAN+rVV10, r²SCAN, PBEsol and the LDA, with Bader's charges by critic2 (12 atoms): 176 s on 16 vCPUs (AMD EPYC).", "a film's HSE06 single point in VASP, after one in r²SCAN+rVV10 (48 atoms): 3,309 s on 32 vCPUs (Intel Xeon).", "a crystal's HSE06 single point in VASP, after one in r²SCAN+rVV10 (12 atoms): 1,012 s on 32 vCPUs (AMD EPYC).", "a molecule's r²SCAN+rVV10 relaxation in VASP, and its single points in the other functionals, 2 runs (2 to 3 atoms): 457 to 496 s each on 16 vCPUs (AMD EPYC)."]}